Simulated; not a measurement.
{"formula": "ReSi", "space_group": "P2_13", "property": "relaxed structure and ground state", "method": {"name": "B3LYP", "program": "dft", "in_general": "The crystal is relaxed with density functional theory in a plane-wave PAW code, using B3LYP, a hybrid functional that was fitted to molecules, with a fifth of exact exchange, with spin. DFT starts from a learned potential's guess (PET-MAD or PET-OMat) where that lies near the starting structure, and from the starting structure too where the guess goes far. A few collinear magnetic orders are tried wherever a moment survives, and the relaxation keeps the starting symmetry unless such an order lowers it. All this is at 0 K, for perfectly ordered crystals, without zero-point energy, spin–orbit coupling, a Hubbard U or long-range dispersion forces. Here r²SCAN relaxes each crystal first and searches its magnetic orders. B3LYP then relaxes it again on a coarser k-mesh, and its energy is corrected to the usual mesh by the change that r²SCAN shows between the two. In HSE06, where we tested it, that leaves an error of about 2 meV per atom in an insulator, and up to 20 in a metal. Where both functionals give a crystal no moments and a gap of over 0.15 eV, and r²SCAN shows that the coarser mesh displaces its structure, that is corrected in the same way."}, "notes": ["B3LYP began from r²SCAN's result, and ran on a coarser k-mesh. Its energy is corrected to the usual mesh by the change that r²SCAN shows between the two, which in a metal leaves it uncertain by 5 to 20 meV per atom."], "values": {"volume_Å3_per_atom": 14.0, "density_g_per_cm3": 12.71, "formation_energy_eV_per_atom": -0.142, "band_gap_eV": 0.0, "magnetic_order": "none"}, "structure": {"cell": {"a": 4.82}, "sites": [["Re", "4a", 0.1206, 0.1206, 0.1206], ["Si", "4a", 0.407, 0.407, 0.407]], "relaxed_in": "B3LYP", "starting_structure": "a measured one from the Crystallography Open Database", "before_relaxation": {"space_group": "P2_13", "cell": {"a": 4.775}, "sites": [["Re", "4a", 0.11, 0.11, 0.11], ["Si", "4a", 0.41, 0.41, 0.41]]}}, "measured": ["Measured at an unlisted temperature: a = 4.775 Å (McNees and Searcy, Journal of the American Chemical Society 77, 5290, 1955; COD 4124670). The relaxed volume is 2.9% larger. In the measured cell, the relaxed fractional coordinates put every atom within 0.09 Å of its measured place."], "notes_on_the_results": {"notes": ["Relaxed ReSi: space group P2_13, 8 atoms in the primitive cell, 14.00 Å³ per atom, 12.71 g/cm³", "Neighbours: Re has 7 Si (1 at 2.39, 3 at 2.50 and 3 at 2.75 Å) and 6 Re at 2.95 Å. Si has 7 Re (1 at 2.39, 3 at 2.50 and 3 at 2.75 Å). The shortest Si–Si distance is 2.98 Å.", "Formation energy: −0.142 eV per atom, from hcp Re (space group P6_3/mmc) and Si (space group Fd-3m).", "Magnetism: no moments. No lower state with moments came from a search in r²SCAN, or from a start with high spins in B3LYP.", "r²SCAN had relaxed the crystal to 13.55 Å³ per atom.", "Band gap (B3LYP): none, so it is a metal."]}, "run_times": {"this_calculation": ["r²SCAN single point, 8 runs (8 atoms): from 4 s (108 k-points) to 9 s (432 k-points, spin-polarised, light settings) on 4 vCPUs (AMD EPYC), summing to 55 s.", "r²SCAN single point, 5 runs (spin-polarised, light settings): from 9 s (8 atoms, 432 k-points) to 24 s (16 atoms, 216 k-points) on 16 vCPUs, summing to 75 s.", "r²SCAN relaxation (8 atoms, 432 k-points, 4 steps): 8 s on 4 vCPUs (AMD EPYC).", "B3LYP single point, 3 runs (8 atoms, 108 k-points): from 12 s to 7.0 min (spin-polarised) on 16 vCPUs (AMD EPYC), summing to 7.7 min.", "B3LYP relaxation (8 atoms, 108 k-points, 5 steps): 43 s on 16 vCPUs (AMD EPYC).", "Together these used 2.7 vCPU-hours."]}}